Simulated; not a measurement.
{"formula": "Rb3KMg2Cl8", "space_group": "P-3m1", "property": "refractive index and optical absorption", "method": {"name": "r²SCAN+rVV10 by independent particles, moved to HSE06's gap, without excitons, local fields, phonons or spin–orbit coupling", "program": "dft", "known_error": "In our tests on 54 crystals with direct gaps over 1.2 eV, it missed the refractive index measured below the gap by 3% on average, while Abbe numbers were about a quarter too high, and absorption near the edge was often only half the measured."}, "notes": ["The onsets rest on HSE06's gap, which is too narrow in such halides, and leave out excitons, which lower a real edge and so take back part of that error. In our tests on five, that gap lay from 1.5 eV under the measured edge of absorption to 0.3 above it.", "The remaining notes are on the crystal's structure and ground state.", "The gap of a halide in r²SCAN+rVV10 is typically 25 to 35% too narrow, by our tests."], "structure": {"cell": {"a": 7.437, "c": 9.306}, "sites": [["Rb", "1a", 0, 0, 0], ["Rb", "2d", "1/3", "2/3", 0.3915], ["K", "1b", 0, 0, 0.5], ["Mg", "2d", "1/3", "2/3", 0.8155], ["Cl", "2d", "1/3", "2/3", 0.0597], ["Cl", "6i", 0.1713, 0.8287, 0.7043]], "relaxed_in": "r²SCAN+rVV10", "starting_structure": "a calculated one from the Alexandria database"}, "values": {"refractive_index_at_long_wavelengths": 1.55, "electronic_permittivity": 2.4, "refractive_index_at_589_nm": 1.57, "refractive_index_at_589_nm_by_polarisation": {"across c": 1.56, "along c": 1.58}, "birefringence_at_long_wavelengths": 0.022, "birefringence_at_589_nm": 0.023, "abbe_number": 50, "onset_of_direct_absorption_at_1_per_μm_eV": 6.28, "onset_above_band_gap_eV": 0.05, "onset_of_direct_absorption_at_10_per_μm_eV": 7.34, "direct_absorption_at_589_nm_per_μm": 0, "efficiency_of_an_ideal_solar_cell_0.5_μm_thick_by_direct_absorption_percent": 0.0}, "ground_state": {"method": "r²SCAN+rVV10", "program": "dft", "energy_above_hull_meV_per_atom": 86, "magnetic_order": "none"}, "notes_on_the_results": {"notes": ["Every transition is moved up by 0.73 eV, which makes the least direct gap 6.23 eV, as in HSE06. That is also its band gap.", "The transition across r²SCAN+rVV10's least direct gap, at Γ, is allowed: its Kane energy 2|p|²/m is 2.32 eV, as a mean over polarisations (3.5 across c and 0.00 along c). That is summed over the 2 transitions within about 0.03 eV of the lowest.", "Some polarisation reaches 1 per μm at 6.26 eV, and at 6.78 eV all of them do, a spread of 0.52 eV. By axis, it is first reached at 6.26 eV across c and 6.78 eV along c.", "Up to 13 eV, the mean ε₂, smoothed by 0.1 eV, has a peak of 3.6 at 9.3 eV."]}, "run_times": {"this_property": ["HSE06 single point with band energies (14 atoms, 18 k-points, bands at 2 k-points): 18 s on 16 vCPUs (Intel Xeon).", "r²SCAN+rVV10 single point with independent-particle optics (14 atoms, 36 k-points, 140 bands, k·p interpolation between the k-points): 64 s on 4 vCPUs (Intel Xeon).", "r²SCAN+rVV10 single point with independent-particle optics (14 atoms, 36 k-points, 1 k-point for the optics, 48 empty bands): 42 s on 4 vCPUs (Intel Xeon).", "Together these used 12 vCPU-minutes."]}}